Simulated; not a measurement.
{"series": "Core levels after adsorption of AlCl3 on hydroxylated crystalline oxides", "what_changes": "the oxide", "about": "These values are gathered from the members' own records, and the series may have further members that aren't given here. A pair of members is compared in the methods that have both. The methods disagree on it if two put it in opposite orders, each by more than any stated margin, and it's otherwise too close to tell if one is within that margin. Signs are counted likewise. A percentage is null where the mean size is within the margin. Agreement between methods doesn't show that they're right.", "quantities": [{"quantity": "Al 2p3/2 binding energy from the clean face's vacuum level, in eV", "methods_and_checks": ["Plane-wave PAW DFT in VASP 6.6.1, as the difference of total energies with and without a core hole, corrected on a surface for the hole's periodic images. Each functional takes the same structure, which r²SCAN+rVV10 in our DFT code relaxed, mostly from a learned potential's proposal. Each element's binding energies are tied to one measured line, so the functionals' agreement on their size shows little, and it's their changes between members that test them. The runs have a frozen core, and on our test molecules r²SCAN's 2p shifts of Al, Si, P and S were on average 6 to 7% larger than all-electron PySCF's, by up to 0.6 eV, and some metals' were off by as large a share or more. A small shift whose initial- and final-state parts nearly cancel can be off by a larger one. A member with unlike atoms of an element gives the sort that its note names. Unless the quantity names an element, that atom can be of another element from one member to the next, as the one that binds comes first. Outside metals each face has its own zero, its vacuum level, so a change of binding energy between faces includes that of their potentials, and spectra wouldn't show it as it stands. Members can differ in their site and coverage, and their own records have the known errors."], "members": [{"member": "hydroxylated MgO(111), with 13.1 bridging OH per nm²", "note": "2p3/2 of Al in AlCl3, bonded to 3 Cl, and to 3 O of the surface; its sort is unchecked against measurements", "r²SCAN": 77.27, "HSE06": 77.15, "PBEsol": 77.0}, {"member": "hydroxylated α-Al₂O₃(0001), with 15.3 bridging OH per nm²", "note": "2p3/2 of Al in AlCl3, bonded to 3 Cl, and to 3 O of the surface; its sort is unchecked against measurements", "r²SCAN": 78.7, "HSE06": 78.62, "PBEsol": 78.4}, {"member": "α-cristobalite SiO₂(101) with 4.9 single silanols per nm²", "note": "2p3/2 of Al in AlCl3, bonded to 3 Cl, and to O of the surface; its sort is unchecked against measurements", "r²SCAN": 81.06, "HSE06": 81.03, "PBEsol": 80.79}, {"member": "hydroxylated anatase TiO₂(001), with 4.7 terminal OH per nm²", "note": "2p3/2 of Al in AlCl3, bonded to 3 Cl, and to O of the surface; its sort is unchecked against measurements", "r²SCAN": 80.23, "HSE06": 80.21, "PBEsol": 79.98}, {"member": "hydroxylated wurtzite ZnO(0001), with 5.6 bridging OH per nm²", "note": "2p3/2 of Al in AlCl3, bonded to 3 Cl, and to 2 O of the surface; its own record has a doubt; its sort is unchecked against measurements", "r²SCAN": 77.89, "HSE06": 77.84, "PBEsol": 77.64}, {"member": "hydroxylated monoclinic ZrO₂(-111), with 4.5 bridging OH per nm²", "note": "2p3/2 of Al in AlCl3, bonded to 3 Cl, and to 2 O of the surface; its sort is unchecked against measurements", "r²SCAN": 79.29, "HSE06": 79.27, "PBEsol": 79.03}, {"member": "hydroxylated monoclinic HfO₂(-111), with 2.3 terminal OH and 2.3 bridging OH per nm²", "note": "2p3/2 of Al in AlCl3, bonded to 3 Cl, and to 2 O of the surface; its sort is unchecked against measurements", "r²SCAN": 79.61, "HSE06": 79.58, "PBEsol": 79.33}], "agreement": {"margin": 0.1, "all methods": {"on_each_member's_sign": {"agree": 7, "disagree": 0}, "on_each_pair's_order": {"agree": 21, "disagree": 0}}, "HSE06 against r²SCAN": {"on_each_member's_sign": {"agree": 7, "disagree": 0}, "on_each_pair's_order": {"agree": 21, "disagree": 0}, "mean_difference": -0.05, "mean_absolute_difference_as_percent_of_the_mean_size": 0.1, "mean_absolute_difference_in_changes_between_members_as_percent_of_their_mean_size": 2.6}, "PBEsol against r²SCAN": {"on_each_member's_sign": {"agree": 7, "disagree": 0}, "on_each_pair's_order": {"agree": 21, "disagree": 0}, "mean_difference": -0.269, "mean_absolute_difference_as_percent_of_the_mean_size": 0.3, "mean_absolute_difference_in_changes_between_members_as_percent_of_their_mean_size": 1.3}}}, {"quantity": "shift from free AlCl3's Al bonded to 3 Cl, in eV", "methods_and_checks": ["Plane-wave PAW DFT in VASP 6.6.1, as the difference of total energies with and without a core hole, corrected on a surface for the hole's periodic images. Each functional takes the same structure, which r²SCAN+rVV10 in our DFT code relaxed, mostly from a learned potential's proposal. Each element's binding energies are tied to one measured line, so the functionals' agreement on their size shows little, and it's their changes between members that test them. The runs have a frozen core, and on our test molecules r²SCAN's 2p shifts of Al, Si, P and S were on average 6 to 7% larger than all-electron PySCF's, by up to 0.6 eV, and some metals' were off by as large a share or more. A small shift whose initial- and final-state parts nearly cancel can be off by a larger one. A member with unlike atoms of an element gives the sort that its note names. Unless the quantity names an element, that atom can be of another element from one member to the next, as the one that binds comes first. Outside metals each face has its own zero, its vacuum level, so a change of binding energy between faces includes that of their potentials, and spectra wouldn't show it as it stands. Members can differ in their site and coverage, and their own records have the known errors."], "members": [{"member": "hydroxylated MgO(111), with 13.1 bridging OH per nm²", "note": "2p3/2 of Al in AlCl3, bonded to 3 Cl, and to 3 O of the surface; counted from free AlCl3's Al bonded to 3 Cl; its sort is unchecked against measurements", "r²SCAN": -5.37, "HSE06": -5.48, "PBEsol": -5.41}, {"member": "hydroxylated α-Al₂O₃(0001), with 15.3 bridging OH per nm²", "note": "2p3/2 of Al in AlCl3, bonded to 3 Cl, and to 3 O of the surface; counted from free AlCl3's Al bonded to 3 Cl; its sort is unchecked against measurements", "r²SCAN": -3.94, "HSE06": -4.02, "PBEsol": -4.01}, {"member": "α-cristobalite SiO₂(101) with 4.9 single silanols per nm²", "note": "2p3/2 of Al in AlCl3, bonded to 3 Cl, and to O of the surface; counted from free AlCl3's Al bonded to 3 Cl; its sort is unchecked against measurements", "r²SCAN": -1.58, "HSE06": -1.61, "PBEsol": -1.62}, {"member": "hydroxylated anatase TiO₂(001), with 4.7 terminal OH per nm²", "note": "2p3/2 of Al in AlCl3, bonded to 3 Cl, and to O of the surface; counted from free AlCl3's Al bonded to 3 Cl; its sort is unchecked against measurements", "r²SCAN": -2.41, "HSE06": -2.43, "PBEsol": -2.43}, {"member": "hydroxylated wurtzite ZnO(0001), with 5.6 bridging OH per nm²", "note": "2p3/2 of Al in AlCl3, bonded to 3 Cl, and to 2 O of the surface; counted from free AlCl3's Al bonded to 3 Cl; its own record has a doubt; its sort is unchecked against measurements", "r²SCAN": -4.75, "HSE06": -4.8, "PBEsol": -4.76}, {"member": "hydroxylated monoclinic ZrO₂(-111), with 4.5 bridging OH per nm²", "note": "2p3/2 of Al in AlCl3, bonded to 3 Cl, and to 2 O of the surface; counted from free AlCl3's Al bonded to 3 Cl; its sort is unchecked against measurements", "r²SCAN": -3.35, "HSE06": -3.37, "PBEsol": -3.38}, {"member": "hydroxylated monoclinic HfO₂(-111), with 2.3 terminal OH and 2.3 bridging OH per nm²", "note": "2p3/2 of Al in AlCl3, bonded to 3 Cl, and to 2 O of the surface; counted from free AlCl3's Al bonded to 3 Cl; its sort is unchecked against measurements", "r²SCAN": -3.03, "HSE06": -3.06, "PBEsol": -3.08}], "agreement": {"margin": 0.1, "all methods": {"on_each_member's_sign": {"agree": 7, "disagree": 0}, "on_each_pair's_order": {"agree": 21, "disagree": 0}}, "HSE06 against r²SCAN": {"on_each_member's_sign": {"agree": 7, "disagree": 0}, "on_each_pair's_order": {"agree": 21, "disagree": 0}, "mean_difference": -0.0486, "mean_absolute_difference_as_percent_of_the_mean_size": 1.4, "mean_absolute_difference_in_changes_between_members_as_percent_of_their_mean_size": 2.4}, "PBEsol against r²SCAN": {"on_each_member's_sign": {"agree": 7, "disagree": 0}, "on_each_pair's_order": {"agree": 21, "disagree": 0}, "mean_difference": -0.0371, "mean_absolute_difference_as_percent_of_the_mean_size": 1.1, "mean_absolute_difference_in_changes_between_members_as_percent_of_their_mean_size": 1.5}}}, {"quantity": "Cl 2p3/2 binding energy from the clean face's vacuum level, in eV", "methods_and_checks": ["Plane-wave PAW DFT in VASP 6.6.1, as the difference of total energies with and without a core hole, corrected on a surface for the hole's periodic images. Each functional takes the same structure, which r²SCAN+rVV10 in our DFT code relaxed, mostly from a learned potential's proposal. Each element's binding energies are tied to one measured line, so the functionals' agreement on their size shows little, and it's their changes between members that test them. The runs have a frozen core, and on our test molecules r²SCAN's 2p shifts of Al, Si, P and S were on average 6 to 7% larger than all-electron PySCF's, by up to 0.6 eV, and some metals' were off by as large a share or more. A small shift whose initial- and final-state parts nearly cancel can be off by a larger one. A member with unlike atoms of an element gives the sort that its note names. Unless the quantity names an element, that atom can be of another element from one member to the next, as the one that binds comes first. Outside metals each face has its own zero, its vacuum level, so a change of binding energy between faces includes that of their potentials, and spectra wouldn't show it as it stands. Members can differ in their site and coverage, and their own records have the known errors."], "members": [{"member": "hydroxylated MgO(111), with 13.1 bridging OH per nm²", "note": "2p3/2 of Cl in AlCl3, bonded to Al; its sort is unchecked against measurements", "r²SCAN": 200.51, "HSE06": 200.42, "PBEsol": 200.63}, {"member": "hydroxylated α-Al₂O₃(0001), with 15.3 bridging OH per nm²", "note": "2p3/2 of Cl in AlCl3, bonded to Al; its sort is unchecked against measurements", "r²SCAN": 201.94, "HSE06": 201.88, "PBEsol": 202.02}, {"member": "α-cristobalite SiO₂(101) with 4.9 single silanols per nm²", "note": "2p3/2 of Cl in AlCl3, bonded to Al; the mean of 1 at 204.75 and 2 at 205.03 in r²SCAN; its sort is unchecked against measurements", "r²SCAN": 204.94, "HSE06": 204.92, "PBEsol": 204.94}, {"member": "hydroxylated anatase TiO₂(001), with 4.7 terminal OH per nm²", "note": "2p3/2 of Cl in AlCl3, bonded to Al; its sort is unchecked against measurements", "r²SCAN": 204.37, "HSE06": 204.38, "PBEsol": 204.39}, {"member": "hydroxylated wurtzite ZnO(0001), with 5.6 bridging OH per nm²", "note": "2p3/2 of Cl in AlCl3, bonded to Al, and to Zn of the surface; the mean of 1 at 201.35 and 1 at 202.11 in r²SCAN; its own record has a doubt; its sort is unchecked against measurements", "r²SCAN": 201.73, "HSE06": 201.69, "PBEsol": 201.78}, {"member": "hydroxylated monoclinic ZrO₂(-111), with 4.5 bridging OH per nm²", "note": "2p3/2 of Cl in AlCl3, bonded to Al, and to Zr of the surface; the mean of 1 at 203.52 and 1 at 203.87 in r²SCAN; its sort is unchecked against measurements", "r²SCAN": 203.69, "HSE06": 203.7, "PBEsol": 203.71}, {"member": "hydroxylated monoclinic HfO₂(-111), with 2.3 terminal OH and 2.3 bridging OH per nm²", "note": "2p3/2 of Cl in AlCl3, bonded to Al, and to Hf of the surface; its sort is unchecked against measurements", "r²SCAN": 203.82, "HSE06": 203.82, "PBEsol": 203.82}], "agreement": {"margin": 0.1, "all methods": {"on_each_member's_sign": {"agree": 7, "disagree": 0}, "on_each_pair's_order": {"agree": 21, "disagree": 0}}, "HSE06 against r²SCAN": {"on_each_member's_sign": {"agree": 7, "disagree": 0}, "on_each_pair's_order": {"agree": 21, "disagree": 0}, "mean_difference": -0.0271, "mean_absolute_difference_as_percent_of_the_mean_size": 0.0, "mean_absolute_difference_in_changes_between_members_as_percent_of_their_mean_size": 2.3}, "PBEsol against r²SCAN": {"on_each_member's_sign": {"agree": 7, "disagree": 0}, "on_each_pair's_order": {"agree": 21, "disagree": 0}, "mean_difference": 0.0414, "mean_absolute_difference_as_percent_of_the_mean_size": 0.0, "mean_absolute_difference_in_changes_between_members_as_percent_of_their_mean_size": 2.7}}}, {"quantity": "shift from free AlCl3's Cl bonded to Al, in eV", "methods_and_checks": ["Plane-wave PAW DFT in VASP 6.6.1, as the difference of total energies with and without a core hole, corrected on a surface for the hole's periodic images. Each functional takes the same structure, which r²SCAN+rVV10 in our DFT code relaxed, mostly from a learned potential's proposal. Each element's binding energies are tied to one measured line, so the functionals' agreement on their size shows little, and it's their changes between members that test them. The runs have a frozen core, and on our test molecules r²SCAN's 2p shifts of Al, Si, P and S were on average 6 to 7% larger than all-electron PySCF's, by up to 0.6 eV, and some metals' were off by as large a share or more. A small shift whose initial- and final-state parts nearly cancel can be off by a larger one. A member with unlike atoms of an element gives the sort that its note names. Unless the quantity names an element, that atom can be of another element from one member to the next, as the one that binds comes first. Outside metals each face has its own zero, its vacuum level, so a change of binding energy between faces includes that of their potentials, and spectra wouldn't show it as it stands. Members can differ in their site and coverage, and their own records have the known errors."], "members": [{"member": "hydroxylated MgO(111), with 13.1 bridging OH per nm²", "note": "2p3/2 of Cl in AlCl3, bonded to Al; counted from free AlCl3's Cl bonded to Al; its sort is unchecked against measurements", "r²SCAN": -5.92, "HSE06": -6.01, "PBEsol": -5.81}, {"member": "hydroxylated α-Al₂O₃(0001), with 15.3 bridging OH per nm²", "note": "2p3/2 of Cl in AlCl3, bonded to Al; counted from free AlCl3's Cl bonded to Al; its sort is unchecked against measurements", "r²SCAN": -4.49, "HSE06": -4.55, "PBEsol": -4.42}, {"member": "α-cristobalite SiO₂(101) with 4.9 single silanols per nm²", "note": "2p3/2 of Cl in AlCl3, bonded to Al; the mean of 1 at -1.68 and 2 at -1.40 in r²SCAN; counted from free AlCl3's Cl bonded to Al; its sort is unchecked against measurements", "r²SCAN": -1.49, "HSE06": -1.5, "PBEsol": -1.51}, {"member": "hydroxylated anatase TiO₂(001), with 4.7 terminal OH per nm²", "note": "2p3/2 of Cl in AlCl3, bonded to Al; counted from free AlCl3's Cl bonded to Al; its sort is unchecked against measurements", "r²SCAN": -2.06, "HSE06": -2.05, "PBEsol": -2.05}, {"member": "hydroxylated wurtzite ZnO(0001), with 5.6 bridging OH per nm²", "note": "2p3/2 of Cl in AlCl3, bonded to Al, and to Zn of the surface; the mean of 1 at -5.08 and 1 at -4.32 in r²SCAN; counted from free AlCl3's Cl bonded to Al; its own record has a doubt; its sort is unchecked against measurements", "r²SCAN": -4.7, "HSE06": -4.74, "PBEsol": -4.66}, {"member": "hydroxylated monoclinic ZrO₂(-111), with 4.5 bridging OH per nm²", "note": "2p3/2 of Cl in AlCl3, bonded to Al, and to Zr of the surface; the mean of 1 at -2.91 and 1 at -2.56 in r²SCAN; counted from free AlCl3's Cl bonded to Al; its sort is unchecked against measurements", "r²SCAN": -2.74, "HSE06": -2.73, "PBEsol": -2.73}, {"member": "hydroxylated monoclinic HfO₂(-111), with 2.3 terminal OH and 2.3 bridging OH per nm²", "note": "2p3/2 of Cl in AlCl3, bonded to Al, and to Hf of the surface; counted from free AlCl3's Cl bonded to Al; its sort is unchecked against measurements", "r²SCAN": -2.61, "HSE06": -2.61, "PBEsol": -2.62}], "agreement": {"margin": 0.1, "all methods": {"on_each_member's_sign": {"agree": 7, "disagree": 0}, "on_each_pair's_order": {"agree": 21, "disagree": 0}}, "HSE06 against r²SCAN": {"on_each_member's_sign": {"agree": 7, "disagree": 0}, "on_each_pair's_order": {"agree": 21, "disagree": 0}, "mean_difference": -0.0257, "mean_absolute_difference_as_percent_of_the_mean_size": 0.9, "mean_absolute_difference_in_changes_between_members_as_percent_of_their_mean_size": 2.3}, "PBEsol against r²SCAN": {"on_each_member's_sign": {"agree": 7, "disagree": 0}, "on_each_pair's_order": {"agree": 21, "disagree": 0}, "mean_difference": 0.03, "mean_absolute_difference_as_percent_of_the_mean_size": 1.1, "mean_absolute_difference_in_changes_between_members_as_percent_of_their_mean_size": 2.8}}}, {"quantity": "shift from the substrate's own line, of a surface atom that the species has changed, in eV", "methods_and_checks": ["Plane-wave PAW DFT in VASP 6.6.1, as the difference of total energies with and without a core hole, corrected on a surface for the hole's periodic images. Each functional takes the same structure, which r²SCAN+rVV10 in our DFT code relaxed, mostly from a learned potential's proposal. Each element's binding energies are tied to one measured line, so the functionals' agreement on their size shows little, and it's their changes between members that test them. The runs have a frozen core, and on our test molecules r²SCAN's 2p shifts of Al, Si, P and S were on average 6 to 7% larger than all-electron PySCF's, by up to 0.6 eV, and some metals' were off by as large a share or more. A small shift whose initial- and final-state parts nearly cancel can be off by a larger one. A member with unlike atoms of an element gives the sort that its note names. Unless the quantity names an element, that atom can be of another element from one member to the next, as the one that binds comes first. Outside metals each face has its own zero, its vacuum level, so a change of binding energy between faces includes that of their potentials, and spectra wouldn't show it as it stands. Members can differ in their site and coverage, and their own records have the known errors."], "members": [{"member": "hydroxylated MgO(111), with 13.1 bridging OH per nm²", "note": "1s of surface O bonded to H and 3 Mg, and to Al of the species; its sort is unchecked against measurements", "r²SCAN": 2.42, "HSE06": 2.44, "PBEsol": 2.25}, {"member": "hydroxylated α-Al₂O₃(0001), with 15.3 bridging OH per nm²", "note": "1s of surface O bonded to H and 2 Al, and to Al of the species; its sort is unchecked against measurements", "r²SCAN": 1.99, "HSE06": 2.0, "PBEsol": 1.85}, {"member": "α-cristobalite SiO₂(101) with 4.9 single silanols per nm²", "note": "1s of surface O bonded to H and Si, and to Al of the species; its sort is unchecked against measurements", "r²SCAN": 2.04, "HSE06": 2.06, "PBEsol": 1.94}, {"member": "hydroxylated anatase TiO₂(001), with 4.7 terminal OH per nm²", "note": "1s of surface O bonded to H and Ti, and to Al of the species; its sort is unchecked against measurements", "r²SCAN": 1.63, "HSE06": 1.57, "PBEsol": 1.55}, {"member": "hydroxylated wurtzite ZnO(0001), with 5.6 bridging OH per nm²", "note": "2p3/2 of surface Zn bonded to 3 O, and to Cl of the species; its own record has a doubt; its sort is unchecked against measurements. Its polar slab has a field that, by a PBEsol test of one ending, lowers the top's lines against the substrate's own by roughly 0.2 eV, which can be most of a shift.", "r²SCAN": 0.54, "HSE06": 0.6, "PBEsol": 0.46}, {"member": "hydroxylated monoclinic ZrO₂(-111), with 4.5 bridging OH per nm²", "note": "3d5/2 of surface Zr bonded to 6 O, and to Cl of the species; its sort is unchecked against measurements", "r²SCAN": 0.05, "HSE06": 0.05, "PBEsol": 0.05}, {"member": "hydroxylated monoclinic HfO₂(-111), with 2.3 terminal OH and 2.3 bridging OH per nm²", "note": "4f7/2 of surface Hf bonded to 6 O, and to Cl of the species; its sort is unchecked against measurements", "r²SCAN": 0.22, "HSE06": 0.24, "PBEsol": 0.2}], "agreement": {"margin": 0.1, "all methods": {"on_each_member's_sign": {"agree": 6, "disagree": 0, "too_close_to_tell": 1}, "on_each_pair's_order": {"agree": 20, "disagree": 0, "too_close_to_tell": 1}}, "HSE06 against r²SCAN": {"on_each_member's_sign": {"agree": 6, "disagree": 0, "too_close_to_tell": 1}, "on_each_pair's_order": {"agree": 20, "disagree": 0, "too_close_to_tell": 1}, "mean_difference": 0.01, "mean_absolute_difference_as_percent_of_the_mean_size": 2.1, "mean_absolute_difference_in_changes_between_members_as_percent_of_their_mean_size": 3.4}, "PBEsol against r²SCAN": {"on_each_member's_sign": {"agree": 6, "disagree": 0, "too_close_to_tell": 1}, "on_each_pair's_order": {"agree": 20, "disagree": 0, "too_close_to_tell": 1}, "mean_difference": -0.0843, "mean_absolute_difference_as_percent_of_the_mean_size": 6.6, "mean_absolute_difference_in_changes_between_members_as_percent_of_their_mean_size": 6.3}}}]}